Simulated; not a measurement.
{"formula": "Y3Mg2CrS8", "space_group": "R-3m", "property": "refractive index and optical absorption", "method": {"name": "r²SCAN by independent particles, moved to HSE06's gap, without excitons, local fields, phonons or spin–orbit coupling", "program": "dft", "known_error": "We have no test on magnets, and in our tests on 54 other crystals with direct gaps over 1.2 eV, it missed the refractive index measured below the gap by 3% on average."}, "notes": ["In a magnet one shift for all transitions is crude, and those within an ion's own shell, which colour many such crystals, are missing.", "HSE06 can open a false gap in a magnetic chalcogenide, pnictide or intermetallic compound of V, Cr, Fe, Co or Ni that is really a metal, or make a real gap far too wide: in one of our tests three times the measured one.", "The onsets share the error of HSE06's gap. In our tests on 44 magnetic insulators of 3d metals, HSE06 missed the measured gap, mostly an edge of absorption, by 0.7 eV on average, and was usually too wide.", "The remaining notes are on the crystal's structure and ground state.", "r²SCAN can choose the wrong magnetic order, or give one to a crystal that really has none."], "caution": "Some of these results are doubtful; see the notes after them.", "structure": {"cell": {"a": 7.756, "c": 18.717}, "sites": [["Y", "9d", 0.5, 0, 0.5], ["Mg", "6c", 0, 0, 0.3741], ["Cr", "3a", 0, 0, 0], ["S", "6c", 0, 0, 0.2455], ["S", "18h", 0.1533, 0.8467, 0.0771]], "relaxed_in": "r²SCAN", "starting_structure": "a calculated one from the Materials Project"}, "values": {"refractive_index_at_long_wavelengths": 2.32, "electronic_permittivity": 5.38, "refractive_index_at_589_nm": 2.48, "refractive_index_at_589_nm_by_polarisation": {"across c": 2.47, "along c": 2.49}, "birefringence_at_long_wavelengths": 0.017, "birefringence_at_589_nm": 0.027, "abbe_number": null, "onset_of_direct_absorption_at_1_per_μm_eV": 2.66, "onset_above_band_gap_eV": 0.37, "onset_of_direct_absorption_at_10_per_μm_eV": 2.91, "direct_absorption_at_589_nm_per_μm": 0, "efficiency_of_an_ideal_solar_cell_0.5_μm_thick_by_direct_absorption_percent": 8.9}, "ground_state": {"method": "r²SCAN", "program": "dft", "energy_above_hull_meV_per_atom": 60, "magnetic_order": "antiferromagnetic"}, "notes_on_the_results": {"notes": ["Every transition is moved up by 0.67 eV, which makes the least direct gap 2.47 eV, as in HSE06. The band gap in HSE06 is 2.30 eV, and without phonons nothing is absorbed between the two.", "The transition across r²SCAN's least direct gap is weak: its Kane energy 2|p|²/m is 0.07 eV, as a mean over polarisations (0.11 across c and 0.00 along c). The first transition at that point whose mean Kane energy is 1 eV or more lies 1.52 eV higher.", "Some polarisation reaches 1 per μm at 2.58 eV, and at 2.74 eV all of them do, a spread of 0.16 eV. By axis, it is first reached at 2.66 eV across c and 2.67 eV along c.", "Up to 9 eV, the mean ε₂, smoothed, has peaks of 1.6 at 3.0 eV, 6.3 at 4.3 eV and 7.5 at 7.6 eV.", "The mean index rises by 0.1869 from 656 to 486 nm, for an Abbe number of 7.9, which doesn't count, since the crystal absorbs at or near those wavelengths.", "Sunlight (AM1.5G) offers 9.0 mA/cm² above the band gap of 2.30 eV, of which a film 500 nm thick on a mirror, with no reflection at its front, absorbs 4.9 by direct transitions. With only the radiative loss of a perfect absorber with that gap, a film's efficiency would be 8.9%.", "The order of its spins splits polarisations that the given structure makes alike, so the spread of the onsets is unsure, and the birefringence may owe something to that order.", "The remaining notes are on the crystal's structure and ground state.", "Without a U, the gap in r²SCAN of a compound with moments on an open d shell can be several times too narrow."]}, "run_times": {"this_property": ["HSE06 single point with band energies (28 atoms, 12 k-points, bands at 7 k-points, spin-polarised): 37 s on 32 vCPUs (AMD EPYC).", "r²SCAN single point with independent-particle optics, 2 runs (28 atoms, 64 k-points, spin-polarised): 58 s (1 k-point for the optics, 87 empty bands) and 2.1 h (160 empty bands) on 16 vCPUs (AMD EPYC).", "Together these used 34 vCPU-hours."]}}